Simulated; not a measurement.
{"formula": "CdIn4P4Se", "space_group": "R3m", "property": "Pockels effect", "method": {"name": "r²SCAN perturbation theory for χ⁽²⁾, the Raman tensors and the Born charges, and r²SCAN+rVV10 finite displacements for the vibrations at Γ, in a clamped cell at 0 K and at low optical frequency", "program": "The DFT code, with our own scripts for combining those by Veithen, Gonze and Ghosez's formula", "known_error": "In our tests on three crystals whose gaps in r²SCAN are under 1.5 eV, CdSe's r was 0.9 times the measured one, GaAs's 1.4 times, and CuCl's had the wrong sign."}, "notes": ["r is in Voigt's notation, with x along a and z along c. Symmetry gives the entries that aren't listed, and all change sign in the inverted crystal.", "Each largest value is over all polarisations of the light and directions of the field. The field's sense, which isn't given, is the one that makes r positive, and its parts' signs follow that.", "A field E changes the refractive index n by −n³rE/2."], "caution": "The crystal's structure or ground state is in some doubt; see the notes after the results.", "values": {"largest_r_pm_per_V": 3.67, "largest_n3r_pm_per_V": 101, "largest_n3r_over_the_permittivity_along_the_field_pm_per_V": 8.31, "of_the_largest_r": {"light_polarised": "at θ = 69° from z and φ = −30° from x", "field": "at θ = 71° from z and φ = −30° from x", "electrons_part_pm_per_V": 4.38, "ions_part_pm_per_V": -0.71, "clamped_permittivity_along_the_field": 12.1, "vibrations_that_give_most": [{"frequency_cm-1": 301, "part_pm_per_V": -0.63, "kinetic_energy": "79% on P and 20% on In"}, {"frequency_cm-1": 160, "part_pm_per_V": 0.24, "kinetic_energy": "64% on Se and 36% on Cd"}, {"frequency_cm-1": 305, "part_pm_per_V": -0.2, "kinetic_energy": "80% on P and 20% on In"}]}, "r_pm_per_V": {"r33": -3.43, "r22": 2.46, "r51": 1.96, "r13": 1.9}, "electrons_parts_pm_per_V": {"r33": -4.29, "r22": 3.04, "r51": 2.24, "r13": 2.24}, "ions_parts_pm_per_V": {"r33": 0.85, "r22": -0.58, "r51": -0.28, "r13": -0.34}, "refractive_indices_for_light_polarised": {"across c": 3.018, "along c": 3.017}}, "structure": {"cell": {"a": 4.178, "c": 51.618}, "sites": [["Cd", "3a", 0, 0, 0], ["In", "3a", 0, 0, 0.1957], ["In", "3a", 0, 0, 0.3977], ["In", "3a", 0, 0, 0.5945], ["In", "3a", 0, 0, 0.7967], ["P", "3a", 0, 0, 0.0484], ["P", "3a", 0, 0, 0.2455], ["P", "3a", 0, 0, 0.4475], ["P", "3a", 0, 0, 0.8464], ["Se", "3a", 0, 0, 0.645]], "relaxed_in": "r²SCAN+rVV10", "starting_structure": "a calculated one, made by putting other elements into a structure from the Materials Project or the Crystallography Open Database and relaxing it with the learned potential PET-OMat"}, "ground_state": {"method": "r²SCAN+rVV10", "program": "dft", "energy_above_hull_meV_per_atom": 11, "magnetic_order": "none"}, "notes_on_the_results": {"notes": ["The electrons' response keeps r²SCAN's own gap, which is about 0.9 eV on its k-mesh, though a mesh can miss the band edges. The cell is clamped, as above its acoustic resonances, so the part that a piezoelectric strain adds is left out.", "The product n³r is largest for about the same light and field as r.", "The ratio of n³r to the clamped permittivity along the field is largest for about the same light and field as r.", "The remaining notes are on the crystal's structure and ground state.", "At its size, the gap in r²SCAN+rVV10 is typically 20 to 40% too narrow, by our tests, and can be under half the real one."]}, "run_times": {"this_property": ["r²SCAN DFPT Raman tensors and χ⁽²⁾ with their ground state (10 atoms, 49 k-points, 392-point k-mesh for the density and further k-points of its own for the field's response): 7.5 min on 16 vCPUs (AMD EPYC).", "r²SCAN+rVV10 finite-difference Γ-point phonons with their ground state (10 atoms, 121 k-points): 78 s on 16 vCPUs (AMD EPYC).", "r²SCAN DFPT permittivity and Born charges with their ground state (10 atoms, 121 k-points, 484-point k-mesh for the density and further k-points of its own for the field's response): 80 s on 16 vCPUs (AMD EPYC).", "Together these used 2.7 vCPU-hours."]}}